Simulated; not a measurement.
{"formula": "Cs2CdGe3Se8", "space_group": "P2_12_12_1", "property": "relaxed structure and ground state", "method": {"name": "optB86b-vdW", "program": "VASP 6.6.1", "in_general": "The crystal is relaxed with density functional theory in VASP, a plane-wave PAW code, using optB86b-vdW, a nonlocal van der Waals functional, with spin. DFT starts from a learned potential's guess (PET-MAD or PET-OMat) where that lies near the starting structure, and from the starting structure too where the guess goes far. A few collinear magnetic orders are tried wherever a moment survives, and the relaxation keeps the starting symmetry unless such an order lowers it. All this is at 0 K, for perfectly ordered crystals, without zero-point energy, spin–orbit coupling or a Hubbard U. VASP gives the energies, forces and stresses, and our own optimiser moves the atoms and the cell, with the stress corrected for the finite cutoff."}, "values": {"volume_Å3_per_atom": 30.88, "density_g_per_cm3": 4.72, "formation_energy_eV_per_atom": -0.634, "band_gap_eV": 1.27, "least_direct_gap_eV": 1.31, "magnetic_order": "none"}, "structure": {"cell": {"a": 7.714, "b": 12.491, "c": 17.948}, "sites": [["Cs", "4a", 0.2327, 0.1864, 0.3455], ["Cs", "4a", 0.2442, 0.1161, 0.9503], ["Cd", "4a", 0.0163, 0.0019, 0.6531], ["Ge", "4a", 0.0156, 0.5273, 0.3456], ["Ge", "4a", 0.2382, 0.5532, 0.6751], ["Ge", "4a", 0.2407, 0.5667, 0.0171], ["Se", "4a", 0.0102, 0.9099, 0.2637], ["Se", "4a", -0.0027, 0.3966, 0.4476], ["Se", "4a", 0.0099, 0.1293, 0.7721], ["Se", "4a", 0.0185, 0.1309, 0.5346], ["Se", "4a", 0.2207, 0.3645, 0.6421], ["Se", "4a", 0.2278, 0.1402, 0.1501], ["Se", "4a", 0.2317, 0.3777, 0.049], ["Se", "4a", 0.2407, 0.3622, 0.8402]], "relaxed_in": "optB86b-vdW", "starting_structure": "a measured one from the Crystallography Open Database", "before_relaxation": {"space_group": "P2_12_12_1", "cell": {"a": 7.705, "b": 12.682, "c": 17.821}, "sites": [["Cs", "4a", 0.2319, 0.1877, 0.3469], ["Cs", "4a", 0.2455, 0.1227, 0.9483], ["Cd", "4a", 0.0206, 0.0009, 0.6529], ["Ge", "4a", 0.0205, 0.527, 0.3455], ["Ge", "4a", 0.2355, 0.5508, 0.6759], ["Ge", "4a", 0.2397, 0.5618, 0.0166], ["Se", "4a", 0.002, 0.9136, 0.2626], ["Se", "4a", 0.0029, 0.4026, 0.4477], ["Se", "4a", 0.0079, 0.1244, 0.7716], ["Se", "4a", 0.0149, 0.1254, 0.5337], ["Se", "4a", 0.2187, 0.3691, 0.6398], ["Se", "4a", 0.2219, 0.1349, 0.1502], ["Se", "4a", 0.2316, 0.3803, 0.0514], ["Se", "4a", 0.2381, 0.3667, 0.8421]]}}, "measured": ["Measured at an unlisted temperature: a = 7.705 Å, b = 12.682 Å and c = 17.821 Å (Morris et al., Chemistry of Materials, 2013; COD 4001810). The relaxed volume is 0.7% smaller. In the measured cell, the relaxed fractional coordinates put every atom within 0.10 Å of its measured place."], "notes_on_the_results": {"notes": ["Relaxed Cs₂CdGe₃Se₈: space group P2_12_12_1, 56 atoms in the primitive cell, 30.88 Å³ per atom, 4.72 g/cm³", "Neighbours: Cs1 has 10 Se at 3.55 to 4.36 Å, 1 Cs at 4.23 Å and 4 Ge at 4.36 to 4.58 Å [1 more Se at 4.61 Å]. Cs2 has 9 Se at 3.60 to 3.95 Å. Cd has 4 Se at 2.64 to 2.67 Å [CdSe₄ tetrahedron, angles 97 to 116°]. Ge1, Ge2 and Ge3 have 4 Se at 2.33 to 2.46 Å [GeSe₄ tetrahedron, angles 97 to 118°]. Se1 and Se7 have 2 Ge at 2.41 to 2.46 Å (83 to 100° apart) and 3 Cs at 3.72 to 4.13 Å. Se2 has 2 Ge at 2.42 and 2.46 Å (102° apart) and 3 Cs (1 at 3.68, 1 at 3.79 and 1 at 4.36 Å). Se3 and Se6 have 1 Ge at 2.34 to 2.35 Å, 1 Cd at 2.65 to 2.66 Å (Ge–Se–Cd 96 to 101°) and 2 Cs at 3.55 to 3.78 Å. Se4 has 1 Ge at 2.34 Å, 1 Cd at 2.67 Å (Ge–Se–Cd 96°) and 3 Cs (1 at 3.83, 1 at 3.84 and 1 at 3.89 Å). Se5 has 2 Ge at 2.42 and 2.44 Å (83° apart) and 2 Cs at 3.82 and 4.01 Å. Se8 has 1 Ge at 2.33 Å, 1 Cd at 2.64 Å (Ge–Se–Cd 102°) and 1 Cs at 3.65 Å. The shortest Ge–Ge distance is 3.21 Å and Cd–Ge 3.71 Å.", "Formation energy: −0.634 eV per atom, from bcc Cs (space group Im-3m), hcp Cd (space group P6_3/mmc), Ge (space group Fd-3m) and trigonal Se (space group P3_121).", "Magnetism: no moments survive from a start with parallel spins.", "Band gap (optB86b-vdW): 1.27 eV, indirect, from a point near k = (0, 0.33, 0) to Γ. At their nearest, the two edges' k-points lie 0.17 Å⁻¹ apart. The least direct gap is 1.31 eV, at Γ. Here k is in the reciprocal axes of the conventional cell."]}, "run_times": {"this_calculation": ["The learned potential PET-MAD, first guess at the structure, which DFT may not use (56 atoms): 22 s on 4 vCPUs (AMD EPYC).", "VASP, optB86b-vdW single point, 2 runs (56 atoms): 14 min (12 k-points) and 21 min (4 k-points, spin-polarised, light settings) on 32 vCPUs (Intel Xeon).", "The learned potential PET-OMat, finite-difference Hessian to precondition DFT's relaxation (56 atoms): 19 s on 4 vCPUs (AMD EPYC).", "VASP, optB86b-vdW relaxation (56 atoms, 4 k-points, 7 steps): 45 min on 32 vCPUs (Intel Xeon).", "VASP, optB86b-vdW single point with band energies (56 atoms, 8 k-points, bands at 39 k-points): 36 min on 32 vCPUs (AMD EPYC).", "Together these used 62 vCPU-hours."]}}